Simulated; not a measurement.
{"formula": "ZnVO3", "space_group": "Pnma", "property": "refractive index and optical absorption", "method": {"name": "r²SCAN+U by independent particles, moved to HSE06's gap, without excitons, local fields, phonons or spin–orbit coupling", "program": "dft", "known_error": "We have no test on magnets, and in our tests on 54 other crystals with direct gaps over 1.2 eV, it missed the refractive index measured below the gap by 3% on average."}, "notes": ["HSE06 can hold up moments and open a false gap in a compound that is really a metal, as many with one d electron or a mixed valence are.", "The onsets share the error of HSE06's gap. In our tests on seven magnetic oxides of Ti or V, HSE06's gap was 0.9 to 2.2 eV wider than the measured one.", "Coordinates of k are in the reciprocal axes of the conventional cell.", "The remaining notes are on the crystal's structure and ground state.", "r²SCAN+U can choose the wrong magnetic order, or give one to a crystal that really has none.", "A U can give moments to a compound with one d electron that really has none, as it does the metal SrVO₃, and VO₂, whose ions really pair."], "caution": "Some of these results are doubtful; see the notes after them.", "values": {"refractive_index_at_long_wavelengths": 2.51, "electronic_permittivity": 6.32, "refractive_index_at_589_nm": 2.74, "refractive_index_at_589_nm_by_polarisation": {"along a": 3.01, "along b": 2.5, "along c": 2.7}, "birefringence_at_long_wavelengths": 0.354, "birefringence_at_589_nm": 0.515, "abbe_number": null, "onset_of_direct_absorption_at_1_per_μm_eV": 2.36, "onset_above_band_gap_eV": 0.29, "onset_of_direct_absorption_at_10_per_μm_eV": 2.93, "direct_absorption_at_589_nm_per_μm": 0, "efficiency_of_an_ideal_solar_cell_0.5_μm_thick_by_direct_absorption_percent": 14.1}, "structure": {"cell": {"a": 5.065, "b": 7.505, "c": 5.073}, "sites": [["Zn", "4c", 0.0327, 0.25, 0.4917], ["V", "4a", 0, 0, 0], ["O", "4c", 0.4281, 0.25, 0.3886], ["O", "8d", 0.1912, 0.5612, 0.3317]], "relaxed_in": "r²SCAN+U (U = 1 eV on V)", "starting_structure": "a calculated one from the Alexandria database"}, "ground_state": {"method": "r²SCAN+U", "program": "dft", "energy_above_hull_meV_per_atom": 73, "magnetic_order": "antiferromagnetic"}, "notes_on_the_results": {"notes": ["Every transition is moved up by 1.42 eV, which makes the least direct gap 2.11 eV, as in HSE06. The band gap in HSE06 is 2.07 eV, and without phonons nothing is absorbed between the two.", "The transition across r²SCAN+U's least direct gap, at the zone-boundary point k = (0, 0.5, 0), is forbidden or nearly so: its Kane energy 2|p|²/m is under 0.01 eV. The first transition at that point whose mean Kane energy is 1 eV or more lies 1.13 eV higher.", "Some polarisation reaches 1 per μm at 2.27 eV, and at 2.85 eV all of them do, a spread of 0.58 eV. By axis, it is first reached at 2.39 eV along a, 2.85 eV along b and 2.27 eV along c.", "Up to 9 eV, the mean ε₂, smoothed by 0.1 eV, has peaks of 5.4 at 3.1 eV, 7.0 at 4.7 eV, 7.1 at 5.3 eV and 5.4 at 7.8 eV.", "The mean index rises by 0.2323 from 656 to 486 nm, for an Abbe number of 7.5, which doesn't count, since the crystal absorbs at or near those wavelengths.", "Sunlight (AM1.5G) offers 13.1 mA/cm² above the band gap of 2.07 eV, of which a film 500 nm thick on a mirror, with no reflection at its front, absorbs 8.7. With only the radiative loss of a perfect absorber with that gap, a film's efficiency would be 14.1%. That is as uncertain as the absorption near the edge.", "The shift exceeds the gap that it corrects, so the strength of the absorption near the edge is uncertain. Where that absorption is strong, the index is uncertain too, even at long wavelengths. In a magnet one shift for all transitions is crude, and those within an ion's own shell, which colour many such crystals, are missing.", "The remaining notes are on the crystal's structure and ground state.", "Another structure of this formula, one built by analogy with a form of MgVO₃, in space group Cmcm, lies 68 meV per atom below the crystal."]}, "run_times": {"this_property": ["HSE06 single point with band energies (20 atoms, 32 k-points, bands at 3 k-points, spin-polarised): 52 s on 16 vCPUs (AMD EPYC).", "r²SCAN+U single point with independent-particle optics (20 atoms, 192 k-points, 96-point k-mesh for the optics, 154 bands, k·p interpolation between the k-points, spin-polarised): 67 s on 16 vCPUs (AMD EPYC).", "r²SCAN+U single point with independent-particle optics (20 atoms, 192 k-points, 1 k-point for the optics, 45 empty bands, spin-polarised): 45 s on 16 vCPUs (AMD EPYC).", "Together these used 44 vCPU-minutes."]}}